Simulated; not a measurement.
{"formula": "CaBi2NpO8", "space_group": "Cmmm", "property": "Mössbauer parameters", "of": {"nucleus": "237Np"}, "method": {"name": "r²SCAN", "program": "dft", "known_error": "In our tests its isomer shifts missed 6 measured ones by 6 mm/s on average, of a range of 92."}, "notes": ["The parameters are for atoms at rest. They are calculated with harder PAW data than usual. Velocities are for the γ ray of 59.54 keV. The coupling is eQVzz, for the ground level's tabulated quadrupole moment Q of +3886 mb (Stone, IAEA, INDC(NDS)-0833, 2021).", "The isomer shift is against NpAl₂, from the density at the nucleus by a straight line that is fitted to the measured shifts of 6 sites. So few sites, of which only one is in a metal, make the known error itself unsure. The one of Np(VI) was missed by 16 mm/s when it was left out of the fit. We haven't compared this nucleus's calculated couplings with measured ones.", "Spin–orbit coupling is left out, which can move the gradients at and beside Bi and Np. In our tests it moved some heavy elements' by next to nothing, and Bi's in Bi₂Se₃ by over half.", "The gradients are those of the magnetic state, whose order, uneven filling of the orbitals or slight distortion can give a site a gradient or an asymmetry that the structure's symmetry forbids.", "The line was fitted to shifts from −57 to +35 mm/s, so one outside that range may be further off.", "The remaining notes are on the crystal's structure and ground state.", "A partly filled 5f shell has several states in r²SCAN, and a calculation can end in one that is up to 0.1 eV per atom above the lowest, with another gap and another ranking of the magnetic orders.", "The ground state's moments on neptunium are the spins alone, without the orbital moments that spin–orbit coupling brings. The real moments on neptunium, and their order, may be quite different, or they may vanish.", "r²SCAN can give a metal moments that are too large, or that the real one lacks, and can choose the wrong order."], "caution": "The crystal's structure or ground state is in some doubt; see the notes after the results.", "values": {"sites": {"Np": {"isomer_shift_mm_per_s": -59, "quadrupole_coupling_mm_per_s": null}}}, "structure": {"cell": {"a": 7.169, "b": 7.251, "c": 6.952}, "sites": [["Ca", "2a", 0, 0, 0], ["Bi", "4l", 0, 0.5, 0.2472], ["Np", "2d", 0, 0, 0.5], ["O", "4i", 0, 0.317, 0], ["O", "4j", 0, 0.3013, 0.5], ["O", "8o", 0.1867, 0, 0.2818]], "relaxed_in": "r²SCAN", "starting_structure": "a calculated one from the Alexandria database"}, "ground_state": {"method": "r²SCAN", "program": "dft", "energy_above_hull_meV_per_atom": 70, "magnetic_order": "ferromagnetic", "kind_of_order_is_decided_in_this_method": false}, "notes_on_the_results": {"notes": ["At Np the calculation gives a quadrupole coupling eQVzz of −35.36 mm/s, from Vzz = −18.1 along b (towards a neighbouring O) and η = 0.32, with Vzz in 10²¹ V/m².", "No quadrupole coupling is given as a value, since the f shell may be partly filled, and this calculation can't be relied on for which of its orbitals are filled.", "No hyperfine field is given, since at Np it usually comes mostly from the 5f electrons' orbital moment, which needs spin–orbit coupling.", "The remaining notes are on the crystal's structure and ground state.", "The magnetic order is undecided, since the lowest states are too close to rank with confidence.", "r²SCAN puts the filled 5f levels of neptunium too high and the empty ones too low, which can close a gap, and then makes its magnetic order unreliable. Such salts are usually insulators, so the real crystal may well have a gap."]}, "run_times": {"this_property": ["r²SCAN single point with electric field gradients, 2 runs (12 atoms, spin-polarised, 800 eV cutoff): 98 s (500 k-points) and 3.8 min (972 k-points) on 16 vCPUs (Intel Xeon)."]}}